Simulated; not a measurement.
{"property": "XPS core-level shifts at a defect", "host": "4H-SiC", "formula": "SiC", "space_group": "P6_3mc", "defect": "In on a site of Si", "symbol": "In_Si(-1)", "charge": -1, "series": ["Core-level shifts of the host's atoms around a guest on a site of Si in 4H-SiC"], "method": "Every value is calculated by DFT, and not measured, in the plane-wave PAW program VASP 6.6.1. The cell has 160 sites, on a lattice from r²SCAN in our DFT code, with one mean-value k-point, a cutoff of 410 eV and the PAW files C, In_d and Si_GW. The start is the lowest state of this charge in an earlier search of many sites, shapes and spins, in r²SCAN and HSE06. Its relaxation is in the meta-GGA r²SCAN, as a closed shell. That state's bonds, charges and core levels are used to choose at most three atoms, within 5.5 Å of the defect. On that structure, r²SCAN, the screened hybrid HSE06 and the GGA PBEsol give each one's binding energy as the difference of two total energies (ΔSCF), without and with a whole core hole. Its electron leaves the cell, the valence electrons relax, and the atoms and the other core electrons are held. The hole has no spin, and there is no spin–orbit coupling. Such an energy holds a constant of the PAW file, so only its shift is given, from a reference in the same supercell. Our own code aligns each cell with the perfect one by its far atoms' core levels, and takes out the potential of a charged defect's images, as Kumagai and Oba's point charges (Phys. Rev. B 89, 195205) in the crystal's calculated static permittivity. Bader charges are from critic2, with the smooth valence density summed in the whole density's basins, so they can differ from all-electron ones. The warm-ups start from neutral atoms' density, which in a charged cell draws a harmless warning from VASP's mixer (BRMIX).", "definitions": "A positive shift is to a higher binding energy. It's that between two peaks of one sample, with one Fermi level, in the limit of few defects. A defect that moves the Fermi level also moves all the peaks together, which isn't counted. A charged defect's own potential is counted, with no screening by free carriers or by a nearby defect of the other sign. The initial-state part is from the Kohn–Sham core level in the ground state, and the screening part is the rest, which is negative where the electrons screen the hole better than at the reference. The final state is the one that an SCF with a closed shell reached, and there are no satellites, widths or intensities. Few atoms lie beside a dilute defect, so a shift doesn't show that its peak could be seen. A small v is a vacancy.", "lab_check": "This method missed its lab check, whose mark was a mean miss of 25%. On 36 shifts of a host's atom with one or two known bonds changed, r²SCAN's mean miss was 0.63 eV, or 56% of the measured shifts' mean size (59% in HSE06 and 52% in PBEsol). Of the 34 that were measured at 0.3 eV or more, it gave 33 the right sign and 1 almost no shift, but it gave the smaller shift of Si–H in silicon the wrong sign. All are lines of O, C, Si, Ge or As, so no metal's line was checked, and none was measured at a lone defect in a bulk crystal. They are of the same bond at a surface, at an interface or in a film, where its strain, screening and charge differ. Our shift was too large in 13 of the 14 where our defect was charged (mostly O–H), and too small in 15 of the 22 where it was neutral. On 6 shifts between two forms of a guest, mostly in heavily doped or implanted samples, r²SCAN's mean miss was 2.55 eV (89%), with every sign right. Most of that miss is from two shifts in SiO₂ between forms of opposite charge, which it made about 2.5 times too large.", "known_error": "In our tests in r²SCAN, a cell about twice as large moved 35 shifts at 16 charged defects by a mean 0.02 eV (1.5% of their mean size) and at most 0.08, and 12 shifts at 6 neutral ones by a mean 0.04 eV (6%) and at most 0.15, at a deep defect in silicon. A cutoff of 600 eV with harder PAW files for the light elements moved 20 shifts by a mean 0.01 eV (0.7%). Like atoms' core levels in the perfect cells differ by up to 0.04 eV, and mostly by under 0.01, so a shift of under 0.1 eV means little. Searching 47 defects again, with three times the random moves, found a state that was over 0.1 eV lower at 5 of their 154 stable charges (3%), all in oxides.", "notes": ["In's own line isn't given, as this defect is the reference for In's other forms in this crystal.", "In our tests on a few gas molecules, the frozen core of this PAW file for Si made Si 2p shifts about 10% larger than all-electron ΔSCF's in PySCF with bonds to F or Cl, and about 20% with bonds to O."], "lines": [{"line": "C 1s", "atom": "C4", "which": "the C whose bonds the defect changes most, or one of several such, which is on or near a site of its own, 2.1 Å from the nearest part of the defect", "neighbours_in_r²SCAN": "3 Si at 1.83 Å and 1 In at 2.12 Å", "Bader_charge_in_r²SCAN_e": -2.53, "against": "the line of C on the same kind of site in the perfect crystal", "shift_eV": {"r²SCAN": -1.07, "HSE06": -1.07, "PBEsol": -0.99}, "shift_from_the_mean_line_of_all_its_sites_eV": {"r²SCAN": -1.04, "HSE06": -1.04, "PBEsol": -0.96}, "agreement_between_methods": "The three methods agree on the sign. They span 0.08 eV, or 8% of their mean size.", "parts_in_r²SCAN_eV": {"initial_state": -0.96, "screening": -0.11}, "alignment_and_images_included_in_r²SCAN_eV": -0.26, "reference_sites_in_r²SCAN": [{"share": 0.5, "neighbours": "4 Si at 1.88 to 1.90 Å", "Bader_charge_e": -2.73, "shift_from_the_mean_eV": -0.03}, {"is_this_atom's": true, "share": 0.5, "neighbours": "4 Si at 1.89 Å", "Bader_charge_e": -2.73, "shift_from_the_mean_eV": 0.03}]}, {"line": "Si 2p", "atom": "Si7", "which": "of the Si at and around the defect, the one with the largest initial-state shift, which is on or near a site of its own, 3.1 Å from the nearest part of the defect", "neighbours_in_r²SCAN": "4 C at 1.83 to 1.91 Å", "Bader_charge_in_r²SCAN_e": 2.74, "against": "the line of Si on the same kind of site in the perfect crystal", "shift_eV": {"r²SCAN": -0.53, "HSE06": -0.53, "PBEsol": -0.52}, "shift_from_the_mean_line_of_all_its_sites_eV": {"r²SCAN": -0.51, "HSE06": -0.51, "PBEsol": -0.5}, "agreement_between_methods": "The three methods agree on the sign. They span 0.01 eV, or 2% of their mean size.", "parts_in_r²SCAN_eV": {"initial_state": -0.54, "screening": 0.01}, "alignment_and_images_included_in_r²SCAN_eV": -0.25, "reference_sites_in_r²SCAN": [{"share": 0.5, "neighbours": "4 C at 1.88 to 1.89 Å", "Bader_charge_e": 2.74, "shift_from_the_mean_eV": -0.02}, {"is_this_atom's": true, "share": 0.5, "neighbours": "4 C at 1.89 to 1.90 Å", "Bader_charge_e": 2.73, "shift_from_the_mean_eV": 0.02}]}], "structure_in_r²SCAN": {"shape": "One In lies on a 4-fold site of Si, with 4 C at 2.12 to 2.13 Å. The site of Si that holds In is of kind 2 of 2, which has 4 C at 1.89 to 1.90 Å in the perfect crystal.", "largest_force_eV_per_Å": 0.03, "triplet_above_the_closed_shell_at_this_structure_and_k_point_eV": 2.87, "nearest_and_most_shifted_atoms": {"columns": "atom, x, y and z (Å from the defect's middle), Bader charge (e), and initial-state shift (eV; C 1s and Si 2p) from its own site in the perfect crystal, or for one of the defect's own atoms from its reference", "rows": ["In1 0.000 0.000 0.000 +1.17 –", "C2 1.733 -0.992 -0.717 -2.53 -0.98", "C3 0.006 1.998 -0.717 -2.53 -0.98", "C4 -1.732 -1.000 -0.716 -2.53 -0.96", "C5 0.003 0.001 2.129 -2.52 -0.91", "Si6 -1.529 2.700 -0.018 +2.74 -0.53", "Si7 1.575 -2.673 -0.018 +2.74 -0.54", "Si8 -1.572 -2.681 -0.017 +2.74 -0.52", "Si9 -3.110 -0.021 -0.018 +2.74 -0.51", "Si10 1.540 2.705 -0.018 +2.74 -0.52", "Si11 3.113 -0.019 -0.017 +2.74 -0.51", "Si12 -1.538 -0.888 2.556 +2.75 -0.50", "Si13 0.004 1.780 2.557 +2.75 -0.50", "Si14 1.545 -0.887 2.558 +2.75 -0.50", "Si15 -1.569 -0.904 -2.540 +2.75 -0.49", "Si16 1.572 -0.902 -2.540 +2.75 -0.50"]}, "primitive_cell_Å": ["3.0779 0.0000 0.0000", "-1.5390 2.6655 0.0000", "0.0000 0.0000 10.0772"], "supercell_matrix": [[0, 4, 0], [2, -1, -1], [-5, -2, 0]], "nearest_image_Å": 12.3}, "run_times": ["r²SCAN relaxation in VASP, with core levels and a triplet's single point (160 atoms): 486 s on 16 vCPUs (AMD EPYC).", "r²SCAN relaxation of the perfect cell in VASP, with core levels and Bader charges (160 atoms): 369 s on 16 vCPUs (AMD EPYC).", "r²SCAN single point in VASP, and its Bader charges in critic2, 2 runs (160 atoms): 185 to 228 s each on 16 vCPUs (AMD EPYC, Intel Xeon).", "r²SCAN single points without a core hole and with each, in VASP, from a semilocal warm-up, 3 runs (160 atoms): 379 to 781 s each on 16 vCPUs (AMD EPYC).", "HSE06 single point without a core hole, in VASP, from a semilocal warm-up, 2 runs (160 atoms): 534 to 651 s each on 16 vCPUs (AMD EPYC).", "HSE06 single point with a core hole, in VASP, from a semilocal warm-up, 6 runs (160 atoms): 397 to 813 s each on 16 vCPUs (AMD EPYC).", "PBEsol single points without a core hole and with each, in VASP, from a semilocal warm-up, 3 runs (160 atoms): 191 to 249 s each on 16 vCPUs (AMD EPYC).", "PBEsol single point without a core hole, in VASP, from a semilocal warm-up (160 atoms): 72 s on 16 vCPUs (AMD EPYC)."]}